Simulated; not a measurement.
{"formula": "YWN3", "space_group": "C2/c", "property": "surface energy and band edges", "of": {"face": "(0 0 1)", "termination": "N, with 2 N at 1.22 Å beneath it as cut"}, "method": {"name": "r²SCAN on a slab, with HSE06 for the band edges that are marked so", "program": "dft", "known_error": "In our tests on ten faces, ionisation energies were on average 0.4 eV off in HSE06 and 0.8 in r²SCAN, and up to 1.1 and 1.7 too low (MgO), and seven faces' affinities 0.3 and 0.4 eV off on average, and up to 0.9 and 1.2; the surface energy is untested."}, "notes": ["The band edges are the crystal's own, and leave out the face's states in the gap.", "The cut isn't flat, but goes round some atoms.", "The cut breaks 11.5 Y–N (2.37 to 2.52 Å) and 3.8 W–N (1.93 Å) bonds per nm², for the two new faces together.", "The slab is bare and stoichiometric. A learned potential (PET-OMat) chose its cut and starting positions, from which r²SCAN relaxed it, with its middle held. A reconstruction may have been missed.", "The values leave out spin–orbit coupling.", "The remaining notes are on the crystal's structure and ground state.", "The gap in r²SCAN is typically 20 to 30% too narrow, by our tests."], "caution": "Some of these results are doubtful; see the notes after them.", "structure": {"cell": {"a": 10.997, "b": 9.484, "c": 6.237, "beta": 111.24}, "sites": [["Y", "4e", 0, 0.0893, 0.25], ["Y", "4e", 0, 0.7059, 0.25], ["W", "8f", 0.2091, 0.4093, 0.2321], ["N", "8f", 0.1112, 0.1097, 0.6535], ["N", "8f", 0.133, 0.2417, 0.154], ["N", "8f", 0.143, 0.5011, 0.4436]], "relaxed_in": "r²SCAN", "starting_structure": "a calculated one from the Materials Project", "slab": {"atoms": 60, "thickness_A": 17.4, "surface_cell": {"a": 7.26, "b": 7.26, "gamma": 98.4}}}, "values": {"surface_energy_J_per_m2": 1.73, "ionisation_energy_eV": 6.15, "electron_affinity_eV": 3.43, "ionisation_energy_hse06_eV": 6.61, "electron_affinity_hse06_eV": 3.22, "gap_at_face_eV": 2.04, "filled_surface_states_above_valence_top_eV": 0.53, "empty_surface_states_below_conduction_bottom_eV": 0.14, "tensile_surface_stress_averaged_over_directions_N_per_m": 4.2, "outer_atoms_move_out_from_slab_middle_A": {"N": -0.49}}, "ground_state": {"method": "r²SCAN", "program": "dft", "energy_above_hull_meV_per_atom": 14, "magnetic_order": "none"}, "notes_on_the_results": {"notes": ["Relaxing moves N atoms by up to 1.5 Å, so the values are of a face that has rearranged, and may no longer end as it was cut.", "The remaining notes are on the crystal's structure and ground state.", "The crystal lies 14 meV per atom above another structure of this formula, one from our own calculations in space group Pnma."]}, "run_times": {"this_property": ["The learned potential PET-OMat, first guess at the structure, which DFT may not use (20 atoms): 9 s on 4 vCPUs (Intel Xeon).", "The learned potential PET-OMat, screening and relaxations of candidate slabs, 3 runs (at most 128 atoms): from 3.5 min (1 face) to 19 min (15 faces) on 16 vCPUs (AMD EPYC), summing to 27 min.", "r²SCAN relaxation in a fixed cell, 2 runs (40 atoms, 9 k-points, cell with vacuum): 44 s (6 steps) and 71 s (7 steps) on 4 vCPUs (Intel Xeon 6975P-C).", "r²SCAN relaxation in a fixed cell, 6 runs (cell with vacuum): from 18 s (40 atoms, 6 k-points, 7 steps) to 47 s (60 atoms, 9 k-points, 8 steps) on 16 vCPUs, summing to 3.3 min.", "r²SCAN single point, 7 runs: from 10 s (20 atoms, 45 k-points) to 43 s (40 atoms, 12 k-points, cell with vacuum) on 4 vCPUs, summing to 2.8 min.", "r²SCAN single point, 8 runs: from 9 s (20 atoms, 112 k-points) to 30 s (60 atoms, 16 k-points, cell with vacuum) on 16 vCPUs, summing to 2.3 min.", "r²SCAN single point with band energies, 3 runs (60 atoms, bands at 20 k-points, cell with vacuum): from 33 s (9 k-points) to 41 s (16 k-points) on 16 vCPUs, summing to 1.9 min.", "r²SCAN single point with band energies, 2 runs (20 atoms, bands at 1 k-point): 7 s (30 k-points) and 9 s (36 k-points) on 4 vCPUs (AMD EPYC).", "HSE06 single point with band energies (20 atoms, 36 k-points, bands at 7 k-points): 39 s on 16 vCPUs (AMD EPYC).", "HSE06 single point, 3 runs (40 atoms, cell with vacuum): from 5.5 min (6 k-points) to 7.7 min (4 k-points) on 16 vCPUs (AMD EPYC), summing to 20 min.", "Together these used 15 vCPU-hours.", "These runs were for 5 cuts of its faces together."]}}